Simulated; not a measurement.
{"formula": "MgSiP2", "space_group": "I-42d", "property": "the gap's shift by zero-point motion and by warming, and its slope", "method": {"name": "the gap with temperature, starting from the crystal as relaxed in r²SCAN", "program": "VASP 6.6.1; our DFT code; the learned potential PET-OMAD; the learned potential PET-MAD", "settings": {"functional": "r2SCAN"}, "run_in": "r²SCAN", "by_quantity": ["band gap: r²SCAN's gap plus its shift to 300 K, by r²SCAN's harmonic phonons, and in part a learned potential's expansion of a structure that it relaxed and DFT didn't", "slope of the gap with temperature, zero-point shift of the gap: r²SCAN's harmonic phonons, and in part a learned potential's expansion of a structure that it relaxed and DFT didn't"], "in_general": "Second-order perturbation theory (Allen, Heine and Cardona, non-adiabatic) shifts the ground state's band edges by PBEsol's or r²SCAN's harmonic phonons, corrected for long polar waves. Thermal expansion comes from a learned potential, which relaxes the crystal itself, and its effect from the ground state's method. Anharmonicity, spin–orbit coupling and excitons are omitted. PBE's zero-point shifts mostly lie within 25% of measured ones (Miglio and others, 2020), and slopes are usually too gentle. A run that names no functional takes r²SCAN where the tool allows that for the crystal, and otherwise PBEsol. In our tests on 15 crystals, r²SCAN's zero-point shifts were 40% over measured ones at the median. PBEsol's shifts are ABINIT's or Quantum ESPRESSO 7.5's, with our own pseudopotentials. r²SCAN's are VASP's, from displaced supercells. Our scripts join the sums and work out α, the expansion, supercells' force constants and, outside ABINIT, the longest waves."}, "caution": "Some of these results are doubtful; see the notes after them.", "values": {"zero-point_shift_of_the_gap_with_r²SCAN's_phonons_in_meV": -79, "shift_of_the_gap_at_300_K_from_the_static_crystal's_with_r²SCAN's_phonons_in_meV": -139, "change_of_the_gap_with_temperature_near_300_K_with_r²SCAN's_phonons_in_meV/K": -0.315, "change_of_the_gap_with_temperature_near_300_K_at_a_fixed_lattice_with_r²SCAN's_phonons_in_meV/K": -0.288, "zero-point_shift_of_the_gap_at_a_fixed_lattice_with_r²SCAN's_phonons_in_meV": -83, "shift_of_the_gap_at_300_K_at_a_fixed_lattice_with_r²SCAN's_phonons_in_meV": -136, "band_gap_at_300_K_with_r²SCAN's_phonons_in_eV": 1.48, "Fröhlich_coupling_α_of_the_more_strongly_coupled_carrier_with_r²SCAN's_phonons": 0.3}, "structure": {"cell": {"a": 5.721, "c": 10.195}, "sites": [["Mg", "4a", 0, 0, 0], ["Si", "4b", 0, 0, 0.5], ["P", "8d", 0.2927, 0.25, 0.125]], "relaxed_in": "r²SCAN", "starting_structure": "a calculated one from the Open Quantum Materials Database"}, "notes_on_the_results": {"notes": ["The gap with temperature, by the non-adiabatic theory of Allen, Heine and Cardona in VASP, with r²SCAN's electrons and harmonic phonons in the ground state's own cell. Between the ground state's band edges this calculation has a gap of 1.63 eV.", "At a fixed lattice, zero-point motion moves the valence edge (at Γ) by +50 meV and the conduction edge (at Γ) by −34, and so the gap by −83. At 300 K these are +87, −49 and −136 meV.", "For comparison, the long-range field of polar phonons alone would bind a hole by 18 meV (α = 0.33, with ⟨√m⟩² = 0.45 electron masses), and an electron by 16 meV (α = 0.29, with ⟨√m⟩² = 0.36 electron masses). That is Fröhlich's αħω, with ε∞ = 7.7, ε₀ = 10.1 and a mean polar phonon of 55 meV. The Born charges and ε∞ are by perturbation theory in our DFT code, with r²SCAN.", "The phonons' mean energy is 37 meV. The atoms' root mean square displacements along one axis at 0 and 300 K are, in pm: Mg 6.0 and 10.6; Si 4.8 and 8.1; P 5.0 and 8.7.", "The thermal expansion is by the quasi-harmonic approximation to first order, in the learned potential PET-OMAD, on a structure that the potential relaxed and DFT didn't. Put on the ground state's own cell, it changes the volume by +0.52% at 0 K and +0.52% at 300 K, by which temperature it has changed a by +0.29% and c by −0.06%. In r²SCAN that moves the gap by +4 and −3 meV, with a slope of −0.027 meV/K near 300 K. A second learned potential, PET-MAD, gives its own expansion, likewise of a structure that it relaxed, by which the gap in r²SCAN moves by +3 and −8 meV, with a slope of −0.040 meV/K. Such potentials' expansions are typically 10 to 20% off measurement, and they often err on which axis expands more.", "In all, the gap lies −79 meV from the static crystal's at 0 K, and −139 meV at 300 K. Near 300 K it changes by −0.315 meV/K: −0.288 by vibrations and −0.027 by expansion. With r²SCAN's static gap of 1.62 eV, that leaves 1.48 eV at 300 K.", "The phonons were calculated in one supercell, of 64 atoms and with one wave vector for its electrons, and interpolated to a mesh of 20×20×20, with a correction for longer polar waves. Halving that mesh moves the shifts at 0 and 300 K by 3 and 1 meV, and the slope by 0.01 meV/K. The interpolation has the atoms' dipoles but not their quadrupoles, which overstates the piezoelectric coupling to sound, and can steepen the gap's fall by a few hundredths of a meV/K."], "on_the_method": {"caveats": ["A second learned potential, PET-MAD, gives its own expansion, likewise of a structure that it relaxed, by which the gap in r²SCAN moves by +3 and −8 meV, with a slope of −0.040 meV/K. Such potentials' expansions are typically 10 to 20% off measurement, and they often err on which axis expands more."]}}, "run_times": {"this_calculation": ["Our DFT code, r²SCAN single point, 8 runs (8 atoms): from 3 s (5×5×5 k-mesh) to 8 s (245 k-points) on 4 vCPUs, summing to 42 s.", "Our DFT code, r²SCAN DFPT permittivity and Born charges with their ground state (8 atoms, 5×5×5 k-mesh, 6×6×6 k-mesh for the field's response in a reduced basis): 29 s on 16 vCPUs (AMD EPYC).", "The learned potential PET-OMAD, relaxation, and quasi-harmonic phonons in supercells (8-atom unit cell): 3.0 min on 4 vCPUs (AMD EPYC).", "Our DFT code, r²SCAN single point with band energies, 8 runs (8 atoms, 75 k-points): from 3 s (bands at 7 k-points) to 14 s (bands at 37 k-points) on 4 vCPUs, summing to 71 s.", "The learned potential PET-MAD, relaxation, and quasi-harmonic phonons in supercells (8-atom unit cell): 1.9 min on 4 vCPUs (Intel Xeon)."]}}